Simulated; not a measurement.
{"formula": "C2H7O8P2Yb", "space_group": "P-1", "property": "effective masses", "method": {"name": "r²SCAN+rVV10 without spin–orbit coupling or phonons, as the bare bands' conductivity masses, averaged over each edge's carriers at 300 K", "program": "The DFT code and BoltzTraP2 26.3.1"}, "notes": ["A carrier's mass is the harmonic mean over directions.", "The distance to the next band is the least at one k-point, among the states within 0.1 eV of the edge.", "A density-of-states mass is that of one band with both spins which would hold as many carriers.", "Spin–orbit coupling on its heavy atoms can change the masses markedly.", "The moments are held in their order, which a real crystal may have lost at 300 K. Another order, even of nearly the same energy, can halve or double a heavy mass.", "Values are capped at 50 mₑ. A heavier mass is only rough, and the interpolation's noise can make it far too light.", "Coordinates of k are in the reciprocal axes of the conventional cell.", "The remaining notes are on the crystal's structure and ground state.", "r²SCAN binds trivalent Yb too weakly, by about 0.6 eV for each Yb atom beyond its usual error, and divalent YbCl₂ by 0.4, in our tests against measurement. It also puts Yb's filled 4f levels too high, which narrows the gap of a compound of divalent Yb or closes it.", "Beside the open 4f shell of trivalent Ce, Eu or Yb, the gap in r²SCAN+rVV10 usually opens at the 4f levels, and was 4 to 8 times too narrow in our tests on five oxides.", "r²SCAN+rVV10 can choose the wrong magnetic order, or give one to a crystal that really has none."], "caution": "Some of these results are doubtful; see the notes after them.", "structure": {"cell": {"a": 5.451, "b": 6.914, "c": 11.367, "alpha": 72.32, "beta": 82.56, "gamma": 77.57}, "sites": [["Yb", "2i", 0.134, 0.2493, 0.0954], ["H", "2i", -0.0541, 0.7541, 0.5501], ["H", "2i", 0.0883, 0.6842, 0.3657], ["H", "2i", 0.1699, 0.0267, 0.5341], ["H", "2i", 0.4552, 0.8402, 0.3092], ["H", "2i", 0.2801, 0.2914, 0.7615], ["H", "2i", 0.4229, 0.2115, 0.4774], ["H", "2i", 0.3771, 0.4019, 0.6052], ["C", "2i", 0.3831, 0.5764, 0.2652], ["C", "2i", 0.5566, 0.6882, 0.3043], ["P", "2i", 0.2887, 0.7207, 0.108], ["P", "2i", 0.4634, 0.6917, 0.7177], ["O", "2i", 0.1618, 0.5541, 0.3472], ["O", "2i", 0.1377, 0.9271, 0.1202], ["O", "2i", 0.1213, 0.1724, 0.5297], ["O", "2i", 0.1175, 0.6027, 0.0674], ["O", "2i", 0.209, 0.7104, 0.7851], ["O", "2i", 0.3491, 0.1986, 0.2543], ["O", "2i", 0.474, 0.2612, 0.9766], ["O", "2i", 0.4153, 0.7802, 0.5741]], "relaxed_in": "r²SCAN+rVV10", "starting_structure": "a measured one from the Crystallography Open Database"}, "values": {"electron_mass_mₑ": "over 50", "electron_masses_by_direction_mₑ": {"at 14° from [1−10]": "over 50", "at 16° from a": "over 50", "at 2° from the normal to the ab plane": "over 50"}, "electron_mass_within_layers_mₑ": "over 50", "electron_density_of_states_mass_mₑ": 19, "effective_density_of_conduction_states_at_300_K_per_cm3": 2.1e+21, "conduction_bottom_at": "Γ", "distance_to_the_next_conduction_band_of_its_spin_eV": 0.04, "distance_to_the_conduction_bottom_of_the_other_spin_eV": 4.88, "hole_mass_mₑ": 4.7, "hole_masses_by_direction_mₑ": {"at 8° from a": 3.0, "at 6° from c": 3.8, "at 6° from the normal to the ac plane": 28}, "hole_mass_within_layers_mₑ": 5.3, "hole_density_of_states_mass_mₑ": 4.2, "effective_density_of_valence_states_at_300_K_per_cm3": 2.2e+20, "valence_top_at": "zone-boundary point k = (0, 0, 0.5)", "distance_to_the_next_valence_band_of_its_spin_eV": 0.02, "distance_to_the_valence_top_of_the_other_spin_eV": 0.01}, "ground_state": {"method": "r²SCAN+rVV10", "program": "dft", "energy_above_hull_meV_per_atom": 128, "magnetic_order": "ferromagnetic", "kind_of_order_is_decided_in_this_method": false}, "notes_on_the_results": {"notes": ["The conduction band comes within 0.02 eV of its bottom at the zone-boundary point k = (0, 0, 0.5) too.", "Electrons, whose edge lies at Γ: 190 mₑ at 14° from [1−10], 570 at 16° from a and 1800 at 2° from the normal to the ab plane, with a harmonic mean of 400. Within the layers the mass runs from 190 mₑ at 14° from [1−10] to 570 at 16° from a, with a harmonic mean of 290. Their band comes within 0.02 eV of that edge at the zone-boundary point k = (0, 0, 0.5), where the gap counts as direct. Their density-of-states mass, that of one band with both spins which would hold as many carriers as all their valleys do, is 18.9 mₑ. At the edge's own wavevector, the next band of its spin lies 0.09 eV higher. Among the states within 0.1 eV of the edge, that vertical distance falls to about 0.04 eV. The other spin's edge lies about 4.88 eV higher.", "HSE06 puts the valence top at zone-boundary point k = (0, 0.5, 0.5), so the holes' masses may differ from these.", "The gap of these bands, 0.71 eV, is well under HSE06's, 4.15, so their edges may be other states than the real ones, or have other shapes.", "The remaining notes are on the crystal's structure and ground state.", "The crystal's relaxation moved far from the starting structure.", "The magnetic order is undecided, since the lowest states are too close to rank with confidence.", "The gap depends on the order: in r²SCAN+rVV10 and on the same k-points, another state, with opposed spins and no net moment, has a gap that is 0.06 eV wider."], "on_the_method": {"known_error": "We have no test on magnets or on bands as narrow as its electrons' and holes', whose masses depend strongly on the functional, and whose real carriers often hop as small polarons."}}, "run_times": {"this_property": ["r²SCAN+rVV10 single point with band energies, 5 runs (40 atoms, 144 k-points, spin-polarised): from 3.4 min (bands at 56 k-points) to 5.5 min (bands at 74 k-points) on 16 vCPUs (AMD EPYC), summing to 22 min.", "BoltzTraP2, band interpolation and Boltzmann transport (40 atoms, 9 bands, 388 irreducible k-points): 12 s on 4 vCPUs (AMD EPYC).", "Together these used 5.9 vCPU-hours."]}}